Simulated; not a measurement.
{"formula": "C14H16F2O2", "space_group": "P-1", "property": "orbital make-up of the electronic states", "method": {"name": "r²SCAN+rVV10, with Löwdin's projections of the states", "program": "our DFT code", "known_error": "In our tests on 61 crystals, our DFT code and VASP agreed within 0.05 eV on a centre and 1 point on a share nine times in ten, but another choice of orbitals often changes a share by 10 to 60% of itself, and typically moves a centre by 0.1 eV, or by 0.3 for an early metal's d and 0.7 for a metal's p."}, "notes": ["Our DFT code projects the states on free atoms' orbitals, made orthogonal by Löwdin's method, and our own script averages over energy, so counts and shares are approximate.", "A shell's centre is the mean energy of the middle 80% of its filled states, over all its element's atoms, and its marks are the means around their 10% and 90% points. Its count includes its share of the bonds, so a formally empty shell has one too.", "What a shell has below the lowest energy that is counted, as in the 2s bands of N, O and F, is left out, so its count can be short.", "Energies are from the valence-band top, and states are counted down to −12 eV. A shell may have gaps between its marks, so its centre is a mean and needn't be a level. Weight in a distant band can pull a mark far out, and the centre too.", "The shares of the highest filled and the lowest empty state are means over any states that are degenerate with them. Those within 0.3 eV can differ, since a flatter band nearby can outweigh that state.", "The rest of the states lies in shells that aren't named, such as most elements' outer s, or in no orbital, as between the atoms.", "The remaining notes are on the crystal's structure and ground state.", "In a crystal of molecules, the gap in r²SCAN+rVV10 was typically 35 to 45% narrower than by G₀W₀ in our tests."], "structure": {"cell": {"a": 6.243, "b": 8.544, "c": 12.369, "alpha": 67.03, "beta": 79.58, "gamma": 76.34}, "sites": [["C", "2i", 0.012, 0.0356, 0.1887], ["C", "2i", 0.0262, 0.891, 0.2924], ["C", "2i", 0.1343, 0.2127, 0.6711], ["C", "2i", 0.1619, 0.9226, 0.8803], ["C", "2i", 0.1656, 0.7706, -0.0057], ["C", "2i", 0.2634, 0.4738, 0.2058], ["C", "2i", 0.2795, 0.623, 0.761], ["C", "2i", 0.3092, 0.1703, 0.7389], ["C", "2i", 0.3229, 1.0265, 0.8435], ["C", "2i", 0.3357, 0.3686, 0.3292], ["C", "2i", 0.3475, 0.8023, 0.5468], ["C", "2i", 0.3477, 0.4728, 0.8451], ["C", "2i", 0.4138, 0.6079, 0.1423], ["C", "2i", 0.43, 0.7326, 0.6689], ["H", "2i", 0.0769, 0.6771, 0.9899], ["H", "2i", 0.0822, 0.8138, 0.0666], ["H", "2i", 0.0918, 0.5385, 0.2175], ["H", "2i", 0.1337, 0.1191, 0.1624], ["H", "2i", 0.1245, 0.3246, 0.5899], ["H", "2i", 0.1611, 0.8607, 0.3456], ["H", "2i", 0.1037, 0.6734, 0.756], ["H", "2i", 0.1856, 0.8854, 0.5477], ["H", "2i", 0.2289, 0.4001, 0.9085], ["H", "2i", 0.331, 0.6962, 0.5223], ["H", "2i", 0.3642, 0.7092, 0.1807], ["H", "2i", 0.4039, 0.3584, 0.0929], ["H", "2i", 0.435, 0.2505, 0.7096], ["H", "2i", 0.435, 0.8425, 0.6929], ["H", "2i", 0.4598, 0.9933, 0.8961], ["H", "2i", 0.4611, 0.8777, 0.4799], ["O", "2i", 0.2669, 0.364, 0.1452], ["O", "2i", 0.388, 0.6889, 0.019], ["F", "2i", 0.1893, 0.2596, 0.3918], ["F", "2i", 0.3119, 0.4833, 0.3866]], "relaxed_in": "r²SCAN+rVV10", "starting_structure": "a measured one from the Crystallography Open Database"}, "values": {"filled_shells": {"C 2p": {"electrons_per_atom": 2.8, "centre_eV": -4.51, "lower_mark_eV": -8.8, "upper_mark_eV": -0.8}, "H 1s": {"electrons_per_atom": 0.7, "centre_eV": -5.1, "lower_mark_eV": -9.6, "upper_mark_eV": -2.0}, "O 2p": {"electrons_per_atom": 4.5, "centre_eV": -3.66, "lower_mark_eV": -8.1, "upper_mark_eV": -0.8}, "F 2p": {"electrons_per_atom": 5.3, "centre_eV": -5.2, "lower_mark_eV": -8.7, "upper_mark_eV": -3.2}}, "shares_within_0.3_eV_of_the_valence_band_top_percent": {"C 2p": 72, "O 2p": 18, "H 1s": 8, "F 2p": 1, "the rest": 1}, "shares_within_0.3_eV_of_the_conduction_band_bottom_percent": {"C 2p": 87, "H 1s": 4, "O 2p": 1, "the rest": 9}, "shares_of_the_highest_filled_state_percent": {"C 2p": 69, "O 2p": 19, "H 1s": 10, "F 2p": 1, "the rest": 2}, "shares_of_the_lowest_empty_state_percent": {"C 2p": 85, "H 1s": 6, "O 2p": 1, "the rest": 8}}, "ground_state": {"method": "r²SCAN+rVV10", "program": "our DFT code", "energy_above_hull_meV_per_atom": 203, "magnetic_order": "none"}, "notes_on_the_results": {"notes": ["The remaining notes are on the crystal's structure and ground state.", "Its volume ends 6% smaller than in the measured structure from which it began. The calculation leaves out thermal and zero-point expansion."]}, "run_times": {"this_property": ["Our DFT code, r²SCAN+rVV10 single point with density of states (68 atoms, 48 k-points, 315-point k-mesh for the density of states): 3.9 min on 16 vCPUs (Intel Xeon)."]}}